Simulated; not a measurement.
{"series": "Responses to fields and strains: HfO2 with n Mn on cation sites and n anion vacancies, in a cell of 32 formula units, stress-free", "what_changes": "the number n", "about": "These values are gathered from the members' own records, and the series may have further members that aren't given here. A pair of members is compared in the methods that have both. The methods disagree on it if two put it in opposite orders, each by more than any stated margin, and it's otherwise too close to tell if one is within that margin. Signs are counted likewise. A percentage is null where the mean size is within the margin. Agreement between methods doesn't show that they're right.", "quantities": [{"quantity": "the polar phase's mean static permittivity", "methods_and_checks": ["DFT, for one domain at 0 K, from structures that the learned potential PET-MAD proposed. Each functional has its own relaxations. Against measurements, the static permittivity of stress-free cells in r²SCAN+rVV10 had errors of −31 to +145% (8 values) in HfO2 and its alloys and −11 to +27% (6 values) in ZrO2 and its alloys."], "members": [{"member": "n = 0 (Hf32O64)", "r²SCAN+rVV10": 20.9, "r²SCAN": 21.6, "PBEsol": 22.3, "LDA": 21.1, "HSE06": 20.8}, {"member": "n = 1 (Hf31MnO63)", "r²SCAN+rVV10": 20.8, "r²SCAN": 21.4, "PBEsol": 22.2, "LDA": 21.1, "HSE06": 20.7}, {"member": "n = 2 (Hf30Mn2O62)", "r²SCAN+rVV10": 20.6, "r²SCAN": 21.2, "PBEsol": 22.1, "LDA": 21.0, "HSE06": 20.5}, {"member": "n = 3 (Hf29Mn3O61)", "note": "In every method the polar cell lies 32 to 35% of the way from the pure phase to the tetragonal phase, so its piezoelectric constants can be far from an undistorted one's. The polar phase's ions don't respond linearly to fields of ±1 MV/cm in r²SCAN+rVV10, so its linear values may hold only for much smaller ones.", "r²SCAN+rVV10": 28.8, "r²SCAN": 28.7, "PBEsol": 30.0, "HSE06": 29.0}], "agreement": {"margin": 0.3, "all methods": {"on_each_member's_sign": {"agree": 4, "disagree": 0}, "on_each_pair's_order": {"agree": 3, "disagree": 0, "too_close_to_tell": 3}}, "r²SCAN against r²SCAN+rVV10": {"on_each_member's_sign": {"agree": 4, "disagree": 0}, "on_each_pair's_order": {"agree": 3, "disagree": 0, "too_close_to_tell": 3}, "mean_difference": 0.45, "mean_absolute_difference_as_percent_of_the_mean_size": 2.2, "mean_absolute_difference_in_changes_between_members_as_percent_of_their_mean_size": 9.7}, "PBEsol against r²SCAN+rVV10": {"on_each_member's_sign": {"agree": 4, "disagree": 0}, "on_each_pair's_order": {"agree": 3, "disagree": 0, "too_close_to_tell": 3}, "mean_difference": 1.38, "mean_absolute_difference_as_percent_of_the_mean_size": 6.0, "mean_absolute_difference_in_changes_between_members_as_percent_of_their_mean_size": 3.6}, "HSE06 against r²SCAN+rVV10": {"on_each_member's_sign": {"agree": 4, "disagree": 0}, "on_each_pair's_order": {"agree": 3, "disagree": 0, "too_close_to_tell": 3}, "mean_difference": -0.025, "mean_absolute_difference_as_percent_of_the_mean_size": 0.5, "mean_absolute_difference_in_changes_between_members_as_percent_of_their_mean_size": 3.6}, "LDA against r²SCAN+rVV10": {"on_each_member's_sign": {"agree": 3, "disagree": 0}, "on_each_pair's_order": {"agree": 0, "disagree": 0, "too_close_to_tell": 3}, "mean_difference": 0.3, "mean_absolute_difference_as_percent_of_the_mean_size": 1.4, "mean_absolute_difference_in_changes_between_members_as_percent_of_their_mean_size": null}}}, {"quantity": "the polar phase's e33, in C/m²", "methods_and_checks": ["DFT, for one domain at 0 K, from structures that the learned potential PET-MAD proposed. Each functional has its own relaxations. Signs are for an axis along the polarisation, as counted from the fluorite structure. This quantity wasn't checked against measurements in HfO2 or ZrO2."], "members": [{"member": "n = 0 (Hf32O64)", "r²SCAN+rVV10": -1.4, "r²SCAN": -1.27, "PBEsol": -1.34, "LDA": -1.47, "HSE06": -1.3}, {"member": "n = 1 (Hf31MnO63)", "r²SCAN+rVV10": -1.26, "r²SCAN": -1.15, "PBEsol": -1.22, "LDA": -1.36}, {"member": "n = 2 (Hf30Mn2O62)", "r²SCAN": -1.05, "PBEsol": -1.15, "LDA": -1.28, "HSE06": -1.05}, {"member": "n = 3 (Hf29Mn3O61)", "note": "In every method the polar cell lies 32 to 35% of the way from the pure phase to the tetragonal phase, so its piezoelectric constants can be far from an undistorted one's. The polar phase's ions don't respond linearly to fields of ±1 MV/cm in r²SCAN+rVV10, so its linear values may hold only for much smaller ones.", "r²SCAN": 0.69, "PBEsol": 0.51, "HSE06": 0.71}]}, {"quantity": "the polar phase's d33 with its plane clamped, in pm/V", "methods_and_checks": ["DFT, for one domain at 0 K, from structures that the learned potential PET-MAD proposed. Each functional has its own relaxations. Signs are for an axis along the polarisation, as counted from the fluorite structure. This quantity wasn't checked against measurements in HfO2 or ZrO2."], "members": [{"member": "n = 0 (Hf32O64)", "r²SCAN+rVV10": -3.42, "r²SCAN": -3.1, "PBEsol": -3.42, "LDA": -3.64, "HSE06": -3.11}, {"member": "n = 1 (Hf31MnO63)", "r²SCAN+rVV10": -3.17, "r²SCAN": -2.87, "PBEsol": -3.22, "LDA": -3.44, "HSE06": -2.86}, {"member": "n = 2 (Hf30Mn2O62)", "r²SCAN": -2.71, "PBEsol": -3.11, "LDA": -3.34, "HSE06": -2.67}, {"member": "n = 3 (Hf29Mn3O61)", "note": "In every method the polar cell lies 32 to 35% of the way from the pure phase to the tetragonal phase, so its piezoelectric constants can be far from an undistorted one's. The polar phase's softest strain has a modulus of 46 GPa in r²SCAN+rVV10, 32 GPa in r²SCAN, 27 GPa in PBEsol and 24 GPa in HSE06, so the constants d that involve it are uncertain. The polar phase's ions don't respond linearly to fields of ±1 MV/cm in r²SCAN+rVV10, so its linear values may hold only for much smaller ones.", "r²SCAN": 2.05, "PBEsol": 1.44}]}, {"quantity": "the tetragonal phase's mean static permittivity", "methods_and_checks": ["DFT, for one domain at 0 K, from structures that the learned potential PET-MAD proposed. Each functional has its own relaxations. Against measurements, the static permittivity of stress-free cells in r²SCAN+rVV10 had errors of −31 to +145% (8 values) in HfO2 and its alloys and −11 to +27% (6 values) in ZrO2 and its alloys."], "members": [{"member": "n = 0 (Hf32O64)", "r²SCAN+rVV10": 79.6, "r²SCAN": 122.1, "PBEsol": 85.4, "LDA": 56.2, "HSE06": 81.3}, {"member": "n = 1 (Hf31MnO63)", "note": "In r²SCAN and PBEsol the tetragonal cell has distorted with the cell's own period, and only 33 to 66% of the Hf and Zr that could have eight bonds keep them. That can halve its permittivity. The other methods are in a less distorted form. In r²SCAN+rVV10 the tetragonal cell would deform if it were wholly free, so its permittivity is only that of a held cell. The other methods weren't tested for that. The tetragonal phase's ions don't respond linearly to fields of ±1 MV/cm in r²SCAN+rVV10, so its linear values may hold only for much smaller ones.", "PBEsol": 39.7, "LDA": 58.0}, {"member": "n = 2 (Hf30Mn2O62)", "note": "In every method the tetragonal cell has distorted with the cell's own period, and only 36 to 49% of the Hf and Zr that could have eight bonds keep them. That can halve its permittivity.", "r²SCAN+rVV10": 27.5, "r²SCAN": 29.1, "PBEsol": 29.5, "LDA": 27.3, "HSE06": 27.6}, {"member": "n = 3 (Hf29Mn3O61)", "note": "In every method the tetragonal cell has distorted with the cell's own period, and only 39% of the Hf and Zr that could have eight bonds keep them. That can halve its permittivity.", "r²SCAN+rVV10": 24.5, "r²SCAN": 25.6, "PBEsol": 26.8, "LDA": 25.3, "HSE06": 24.0}]}, {"quantity": "the monoclinic phase's mean static permittivity", "methods_and_checks": ["DFT, for one domain at 0 K, from structures that the learned potential PET-MAD proposed. Each functional has its own relaxations. Against measurements, the static permittivity of stress-free cells in r²SCAN+rVV10 had errors of −31 to +145% (8 values) in HfO2 and its alloys and −11 to +27% (6 values) in ZrO2 and its alloys."], "members": [{"member": "n = 0 (Hf32O64)", "r²SCAN+rVV10": 17.3, "r²SCAN": 17.6, "PBEsol": 18.2, "LDA": 17.5, "HSE06": 17.0}, {"member": "n = 1 (Hf31MnO63)", "r²SCAN+rVV10": 17.1, "r²SCAN": 17.5, "PBEsol": 18.1, "LDA": 17.3, "HSE06": 16.8}, {"member": "n = 2 (Hf30Mn2O62)", "r²SCAN+rVV10": 16.8, "r²SCAN": 17.2, "PBEsol": 17.9, "LDA": 17.1, "HSE06": 16.6}, {"member": "n = 3 (Hf29Mn3O61)", "r²SCAN+rVV10": 16.6, "r²SCAN": 17.0, "PBEsol": 17.8, "LDA": 17.0, "HSE06": 16.4}], "agreement": {"margin": 0.2, "all methods": {"on_each_member's_sign": {"agree": 4, "disagree": 0}, "on_each_pair's_order": {"agree": 3, "disagree": 0, "too_close_to_tell": 3}}, "r²SCAN against r²SCAN+rVV10": {"on_each_member's_sign": {"agree": 4, "disagree": 0}, "on_each_pair's_order": {"agree": 4, "disagree": 0, "too_close_to_tell": 2}, "mean_difference": 0.375, "mean_absolute_difference_as_percent_of_the_mean_size": 2.2, "mean_absolute_difference_in_changes_between_members_as_percent_of_their_mean_size": 12.5}, "PBEsol against r²SCAN+rVV10": {"on_each_member's_sign": {"agree": 4, "disagree": 0}, "on_each_pair's_order": {"agree": 3, "disagree": 0, "too_close_to_tell": 3}, "mean_difference": 1.05, "mean_absolute_difference_as_percent_of_the_mean_size": 6.2, "mean_absolute_difference_in_changes_between_members_as_percent_of_their_mean_size": 41.7}, "LDA against r²SCAN+rVV10": {"on_each_member's_sign": {"agree": 4, "disagree": 0}, "on_each_pair's_order": {"agree": 3, "disagree": 0, "too_close_to_tell": 3}, "mean_difference": 0.275, "mean_absolute_difference_as_percent_of_the_mean_size": 1.6, "mean_absolute_difference_in_changes_between_members_as_percent_of_their_mean_size": 29.2}, "HSE06 against r²SCAN+rVV10": {"on_each_member's_sign": {"agree": 4, "disagree": 0}, "on_each_pair's_order": {"agree": 3, "disagree": 0, "too_close_to_tell": 3}, "mean_difference": -0.25, "mean_absolute_difference_as_percent_of_the_mean_size": 1.5, "mean_absolute_difference_in_changes_between_members_as_percent_of_their_mean_size": 16.7}}}]}